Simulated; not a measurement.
{"formula": "Pd4Pt2Au", "space_group": "C2/m", "property": "a calculation that gave no result", "of": {"calculation": "magnetocrystalline anisotropy", "settings": {"functional": "r2SCAN", "self-consistent": false}}, "method": {"name": "magnetocrystalline anisotropy, for the crystal as relaxed in r²SCAN", "program": "dft"}, "caution": "The crystal's structure or ground state is in some doubt; see the notes after the results.", "structure": {"cell": {"a": 8.776, "b": 3.939, "c": 6.289, "beta": 98.44}, "sites": [["Pd", "4i", 0.2848, 0, 0.8545], ["Pd", "4i", 0.4289, 0, 0.2893], ["Pt", "4i", 0.1441, 0, 0.4317], ["Au", "2a", 0, 0, 0]], "relaxed_in": "r²SCAN", "starting_structure": "a calculated one from the Alexandria database"}, "ground_state": {"method": "r²SCAN", "program": "dft", "energy_above_hull_meV_per_atom": 25, "magnetic_order": "ferromagnetic", "kind_of_order_is_decided_in_this_method": false}, "notes_on_the_results": {"notes": ["The anisotropy is not settled, since the finest k-mesh gives K = 0.08 MJ/m³, but only to within about 0.41. Spin–orbit coupling is added to the collinear state by second variation. In r²SCAN the spin moments within atomic spheres are Pd1 0.17, Pd2 0.15, Pt 0.22, Au 0.03 μB. The net spin moment gives μ₀M = 0.11 T. The magnetic atoms are taken to be those of Pd1, Pd2 and Pt. The finest k-mesh has 10,800 points, with 70 empty bands and a smearing of 0.1 eV.", "The remaining notes are on the crystal's structure and ground state.", "The magnetic order is undecided, since the lowest states are too close to rank with confidence. DFT often gives a metal weak moments that the real one lacks, so this one's may not be real.", "The moments vanish in a run with spin–orbit coupling, so the magnetic order that is given may exist only without it."]}, "run_times": {"this_calculation": ["r²SCAN single point with force-theorem magnetic anisotropy, 3 runs (7 atoms, 400 k-points, spin-polarised): from 48 s to 5.4 min (10,800-point k-mesh for the non-self-consistent bands) on 16 vCPUs (AMD EPYC), summing to 8.3 min.", "pymatgen, Ewald sums of magnetic dipoles: 1 s on 4 vCPUs (Intel Xeon).", "Together these used 2.2 vCPU-hours."]}}